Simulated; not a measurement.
{"subject": "A step of wet etching: the Si–N bond of Si(OH)₃–NH₂, attacked in water by H₃PO₄, with 1 further water molecule", "context": "The cluster is a free molecule that stands for one site of silicon nitride, with no lattice to hold it. The etchant is met in hot phosphoric acid. Clusters and etchants are crossed systematically, so this needn't be a workable etch, and one step's rate isn't a film's etch rate.", "cluster_smiles": "O[Si:1](O)(O)[NH2:2]", "etchant_smiles": "[OH:3]P(O)(O)=O", "numbered_atoms": "1 is the centre, 2 leaves it, and 3 or an atom like it attacks. Protons on N, O, S and halogens are free to move, so the names are of the starting forms.", "total_charge": 0, "method": {"search": "A learned potential (OrbMol-v2), with a correction for the solvent that we fitted to DFT, searched at random for the complexes, intermediates and saddles, with protons passing directly or by way of the other molecules. It kept only paths on which the named etchant breaks the named bond, though a water may bind the centre too, and which leave the cluster's other bonds whole. So an attack by another of the molecules, on another bond or on a capping group may be faster. Most of that search ran on a quicker network that we taught to copy the potential, which then refined the lowest. All structures are closed shells, so no path by way of radicals, or of the solid's own electrons and holes, was searched.", "structures_and_vibrations": "B3LYP-D4 in PySCF, in a C-PCM continuum of water with SMD's radii (but at least 2 Å for metals), then converged the lowest candidates, followed each saddle downhill to both its ends by relaxations in short steps, and gave the vibrations, by differences of its forces. Its basis is def2-SVP on H to F, and def2-TZVP on heavier atoms without the main groups' f functions, with diffuse functions on N, chalcogens and halogens. Every structure, vibration and energy here is from DFT or beyond. ", "energies": "Final energies are single points by PySCF, in the def2-TZVPD basis with density fitting, in SMD's continuum of water at 25 °C, with SMD18's radii for Br and I and at least 2 Å for each metal. Elements past Kr have def2's scalar-relativistic core potentials, and there is no other relativity, no spin–orbit coupling and no counterpoise correction. The second continuum is C-PCM, with 1.2 times the van der Waals radii (1.32 Å for H, and at least 2.4 Å for metals) and no surface tensions. The values in a vacuum are on the same structures. There most ions with two or more negative charges don't bind their last electrons, which only the basis holds in. CCSD(T) is a composite estimate of its basis limit in a vacuum, with ωB97M-V's solvation energy added: Hartree–Fock in quadruple zeta, MP2's correlation extrapolated from triple and quadruple zeta (both by PySCF), and Psi4's DLPNO-CCSD(T) less its local MP2 in triple zeta, with its normal cut-offs, but for a tight one on pairs and looser ones on triples. The bases are jun-cc-pV(n+d)Z for H, B to F and Al to Cl, cc-pwCVnZ for the d block, and aug-cc-pwCVnZ less its highest diffuse shell for the heavier p block, with core potentials from Cu on. The d block's outer cores and the heavier p block's d shells are correlated, and other cores are frozen. On 14 small reactions of ours, the local approximation was 0.014 eV (0.6% of their mean size) from canonical CCSD(T) on average, and at most 0.04 eV (3%), and bound every complex a little too weakly.", "charges_and_bond_orders": "Charges, Wiberg's bond orders (both in intrinsic atomic orbitals) and frontier levels are ωB97M-V's in SMD. Atoms are numbered by their lines in that point's own structure, and angles are in degrees.", "free_energies": "A free energy adds to each method's energy the zero-point and thermal terms of a rigid rotor and harmonic oscillator, with Grimme's free-rotor entropy for soft modes, at 1 mol/L. Each state is the lowest arrangement that was found for it, with no symmetry number or entropy of conformers, so values are for one bond. Changes of conformer and of hydrogen bonds, the moves of protons away from an intermediate's centre or within the reactants' and products' complexes, and a metal's uptake of water are all taken to be fast.", "barriers_and_rates": "The barrier is the largest rise in free energy along the path, from the separate reactants, their complex, or any intermediate that is reached before that rise's top. B3LYP-D4, with estimated thermal terms, judges which minima off the path are so reached. But where such a minimum seemed deep enough to raise the barrier, and its way in lay within about 30 kJ/mol of that top, ωB97M-V at 25 °C settles it for all methods. Every method's barrier is along the path that is lowest by ωB97M-V, which needn't be its own lowest. Rates are Eyring's, with no tunnelling or recrossing. The continuum is that of pure water at 25 °C at every temperature, which is a rough stand-in for a hot or concentrated bath, and its own entropy is counted in the energy. Bringing molecules together costs a gas's entropy here, so a barrier from the separate reactants probably grows too fast with temperature, by roughly 15 kJ/mol in 100 K, and these rates give no reliable activation energy."}, "known_errors": "These calculations missed their check against measurements, in every method. On 31 measured rates of molecules in water, ωB97M-V's barriers are 13 kJ/mol (17%) off on average, which is over a hundredfold in rate. It orders 49 of 53 clearly different pairs of molecules' rates rightly, but its differences are about as far off as the measured ones are large. Against 19 etch rates of Si, Ge and their compounds, each taken as one site's barrier, it's 27 kJ/mol (30%) off, and orders only 16 of 21 clear pairs rightly, so it doesn't predict selectivities. Its 22 activation energies are 30 kJ/mol (51%) too low on average. No molecule tested an oxidation, fluoride's attack on Si, or any bond of Si or Ge but Si–O, and nothing tested HfO₂, ZrO₂, a low-k film or any III–V compound but AlN. For Si–N bonds, ωB97M-V's barriers are 38 kJ/mol (40%) too low on average against six etch rates of silicon nitride, and they wrongly make it faster than silica in dilute HF. In our own tests, three new searches in place of the one, with an earlier and less thorough way of following them up, moved 102 barriers by 4 kJ/mol (6%) on average, 13 of them by over 10, and by at most 26. Converging and vibrating the structures again in a triple-zeta basis on every atom moved 21 smaller cases' barriers by 1.2 kJ/mol (1.4%) on average, and by at most 4. The forces leave out the grid's response. Adding it, on a finer grid, moved 34 structures' free energies by 0.3 kJ/mol on average (0.4% of a typical barrier), and by at most 3.", "separate_reactants": {"about": "The zero of every level is the cluster alone at 1 mol/L, and the etchant together with its waters at 1 mol/L, each in the continuum.", "cluster": {"centre": "Si2", "centre's_charge": 1.91, "centre's_neighbours": [{"atoms": "Si2–N1", "group": "NH₂, which leaves", "length_ang": 1.694, "bond_order": 0.83, "charge": -1.07, "hydrogen_bonds_accepted": 0}, {"atoms": "Si2–O3", "group": "OH", "length_ang": 1.649, "bond_order": 0.73, "charge": -0.92, "hydrogen_bonds_accepted": 0, "angle_from_the_leaving_atom": 118}, {"atoms": "Si2–O4", "group": "OH", "length_ang": 1.646, "bond_order": 0.74, "charge": -0.92, "hydrogen_bonds_accepted": 0, "angle_from_the_leaving_atom": 104}, {"atoms": "Si2–O5", "group": "OH", "length_ang": 1.644, "bond_order": 0.73, "charge": -0.92, "hydrogen_bonds_accepted": 0, "angle_from_the_leaving_atom": 111}], "highest_filled_eV": -10.012, "lowest_empty_eV": 0.642}, "etchant_with_its_waters": {"molecules": "H₃PO₄ + H₂O", "highest_filled_eV": -11.222}}, "mechanism": "associative: the centre takes a new group, and the bond breaks afterwards", "lowest_path_found": [{"point": "the reactants' complex", "molecules": "SiH₆NO₃⁺ + H₂PO₄⁻ + H₂O", "free_energy_at_25_C_kJ_per_mol": {"ωB97M-V": -13.6, "PBE0-D3(BJ)": -24.9, "r²SCAN-D4": -25.6, "LC-ωPBE-D3(BJ)": -17.2, "CCSD(T)": -13.2, "ωB97M-V in C-PCM": -10.7}, "energy_without_thermal_terms_by_ωB97M-V_kJ_per_mol": -80.0, "centre": "Si2", "centre's_charge": 1.95, "centre's_neighbours": [{"atoms": "Si2–N5", "group": "NH₃, which leaves", "length_ang": 1.826, "bond_order": 0.54, "charge": -0.83, "hydrogen_bonds_accepted": 0}, {"atoms": "Si2–O1", "group": "OH", "length_ang": 1.609, "bond_order": 0.81, "charge": -0.93, "hydrogen_bonds_accepted": 0, "angle_from_the_leaving_atom": 105}, {"atoms": "Si2–O3", "group": "OH", "length_ang": 1.621, "bond_order": 0.79, "charge": -0.9, "hydrogen_bonds_accepted": 0, "angle_from_the_leaving_atom": 108}, {"atoms": "Si2–O4", "group": "OH", "length_ang": 1.606, "bond_order": 0.83, "charge": -0.94, "hydrogen_bonds_accepted": 0, "angle_from_the_leaving_atom": 106}]}, {"point": "saddle 1", "what": "Between the two ends of its descents, Si2–O10 forms.", "unstable_mode_per_cm": "67i", "that_mode_mostly_changes": ["Si2–O10"], "free_energy_at_25_C_kJ_per_mol": {"ωB97M-V": -5.5, "PBE0-D3(BJ)": -9.1, "r²SCAN-D4": -14.2, "LC-ωPBE-D3(BJ)": -5.2, "CCSD(T)": -2.1, "ωB97M-V in C-PCM": -1.7}, "energy_without_thermal_terms_by_ωB97M-V_kJ_per_mol": -75.2, "centre": "Si2", "centre's_charge": 1.92, "centre's_neighbours": [{"atoms": "Si2–N5", "group": "NH₃, which leaves", "length_ang": 1.841, "bond_order": 0.54, "charge": -0.78, "hydrogen_bonds_accepted": 0}, {"atoms": "Si2–O1", "group": "OH", "length_ang": 1.611, "bond_order": 0.82, "charge": -0.94, "hydrogen_bonds_accepted": 0, "angle_from_the_leaving_atom": 101}, {"atoms": "Si2–O3", "group": "OH", "length_ang": 1.631, "bond_order": 0.76, "charge": -0.92, "hydrogen_bonds_accepted": 0, "angle_from_the_leaving_atom": 98}, {"atoms": "Si2–O4", "group": "OH", "length_ang": 1.615, "bond_order": 0.8, "charge": -0.92, "hydrogen_bonds_accepted": 0, "angle_from_the_leaving_atom": 100}, {"atoms": "Si2–O10", "group": "O(P)", "length_ang": 2.742, "bond_order": 0.09, "charge": -1.08, "hydrogen_bonds_accepted": 0, "angle_from_the_leaving_atom": 169}]}, {"point": "intermediate 1", "what": "an adduct", "molecules": "SiH₈PNO₇ + H₂O", "free_energy_at_25_C_kJ_per_mol": {"ωB97M-V": -40.7, "PBE0-D3(BJ)": -41.4, "r²SCAN-D4": -45.3, "LC-ωPBE-D3(BJ)": -41.8, "CCSD(T)": -40.8, "ωB97M-V in C-PCM": -39.9}, "energy_without_thermal_terms_by_ωB97M-V_kJ_per_mol": -117.7, "centre": "Si2", "centre's_charge": 1.86, "centre's_neighbours": [{"atoms": "Si2–N5", "group": "NH₃, which leaves", "length_ang": 1.951, "bond_order": 0.43, "charge": -0.77, "hydrogen_bonds_accepted": 0}, {"atoms": "Si2–O1", "group": "OH", "length_ang": 1.66, "bond_order": 0.73, "charge": -0.94, "hydrogen_bonds_accepted": 0, "angle_from_the_leaving_atom": 87}, {"atoms": "Si2–O3", "group": "OH", "length_ang": 1.668, "bond_order": 0.7, "charge": -0.93, "hydrogen_bonds_accepted": 0, "angle_from_the_leaving_atom": 87}, {"atoms": "Si2–O4", "group": "OH", "length_ang": 1.657, "bond_order": 0.73, "charge": -0.94, "hydrogen_bonds_accepted": 0, "angle_from_the_leaving_atom": 88}, {"atoms": "Si2–O10", "group": "O(P)", "length_ang": 1.823, "bond_order": 0.49, "charge": -0.98, "hydrogen_bonds_accepted": 0, "angle_from_the_leaving_atom": 177}]}, {"point": "saddle 2", "what": "Between the two ends of its descents, Si2–N5 breaks and H13 moves from O3 to N5.", "unstable_mode_per_cm": "138i", "that_mode_mostly_changes": ["N5–H13"], "free_energy_at_25_C_kJ_per_mol": {"ωB97M-V": -14.9, "PBE0-D3(BJ)": -16.1, "r²SCAN-D4": -20.1, "LC-ωPBE-D3(BJ)": -12.0, "CCSD(T)": -14.3, "ωB97M-V in C-PCM": -22.3}, "energy_without_thermal_terms_by_ωB97M-V_kJ_per_mol": -74.6, "centre": "Si2", "centre's_charge": 1.95, "centre's_neighbours": [{"atoms": "Si2–N5", "group": "NH₃, which leaves", "length_ang": 3.018, "bond_order": 0.06, "charge": -0.87, "hydrogen_bonds_accepted": 1}, {"atoms": "Si2–O1", "group": "OH", "length_ang": 1.639, "bond_order": 0.73, "charge": -0.89, "hydrogen_bonds_accepted": 1, "angle_from_the_leaving_atom": 80}, {"atoms": "Si2–O3", "group": "OH", "length_ang": 1.636, "bond_order": 0.74, "charge": -0.89, "hydrogen_bonds_accepted": 1, "angle_from_the_leaving_atom": 70}, {"atoms": "Si2–O4", "group": "OH", "length_ang": 1.621, "bond_order": 0.79, "charge": -0.9, "hydrogen_bonds_accepted": 0, "angle_from_the_leaving_atom": 80}, {"atoms": "Si2–O10", "group": "O(P)", "length_ang": 1.654, "bond_order": 0.66, "charge": -0.97, "hydrogen_bonds_accepted": 0, "angle_from_the_leaving_atom": 175}], "other_changing_bonds": [{"atoms": "N5–H13", "length_ang": 2.162, "bond_order": 0.04}]}, {"point": "the products' complex", "molecules": "SiH₄PO₇⁻ + NH₄⁺ + H₂O", "free_energy_at_25_C_kJ_per_mol": {"ωB97M-V": -78.4, "PBE0-D3(BJ)": -84.2, "r²SCAN-D4": -88.3, "LC-ωPBE-D3(BJ)": -79.5, "CCSD(T)": -77.3, "ωB97M-V in C-PCM": -78.5}, "energy_without_thermal_terms_by_ωB97M-V_kJ_per_mol": -149.9, "centre": "Si2", "centre's_charge": 1.96, "centre's_neighbours": [{"atoms": "Si2–N5", "group": "NH₄, which leaves", "length_ang": 4.255, "bond_order": 0, "charge": -0.61, "hydrogen_bonds_accepted": 0}, {"atoms": "Si2–O1", "group": "OH", "length_ang": 1.625, "bond_order": 0.78, "charge": -0.94, "hydrogen_bonds_accepted": 0}, {"atoms": "Si2–O3", "group": "OH", "length_ang": 1.634, "bond_order": 0.75, "charge": -0.93, "hydrogen_bonds_accepted": 0}, {"atoms": "Si2–O4", "group": "OH", "length_ang": 1.625, "bond_order": 0.77, "charge": -0.91, "hydrogen_bonds_accepted": 0}, {"atoms": "Si2–O10", "group": "O(P)", "length_ang": 1.656, "bond_order": 0.67, "charge": -1.0, "hydrogen_bonds_accepted": 0}]}], "barrier": {"at_25_C_kJ_per_mol": {"ωB97M-V": 25.8, "PBE0-D3(BJ)": 25.3, "r²SCAN-D4": 25.2, "LC-ωPBE-D3(BJ)": 29.8, "CCSD(T)": 26.5, "ωB97M-V in C-PCM": 17.7}, "range_over_the_methods_kJ_per_mol": 12.1, "that_range_as_percent_of_ωB97M-V's_barrier": 47, "by_ωB97M-V_it_runs": "from intermediate 1 to saddle 2", "its_parts_by_ωB97M-V_kJ_per_mol": {"energy_in_a_vacuum": 55.4, "the_continuum": -12.3, "zero_point_energy": -13.7, "thermal_enthalpy": 2.7, "minus_T_times_entropy": -6.3}, "the_same_rise_by_the_structures'_B3LYP-D4_kJ_per_mol": 16.6}, "rates": [{"celsius": 25, "barrier_by_ωB97M-V_kJ_per_mol": 25.8, "log10_of_the_rate_per_second_with_1_mol_per_L_of_etchant": {"ωB97M-V": 8.3, "PBE0-D3(BJ)": 8.4, "r²SCAN-D4": 8.4, "LC-ωPBE-D3(BJ)": 7.6, "CCSD(T)": 8.2, "ωB97M-V in C-PCM": 9.7}}, {"celsius": 80, "barrier_by_ωB97M-V_kJ_per_mol": 24.9, "log10_of_the_rate_per_second_with_1_mol_per_L_of_etchant": {"ωB97M-V": 9.2, "PBE0-D3(BJ)": 9.2, "r²SCAN-D4": 9.3, "LC-ωPBE-D3(BJ)": 8.6, "CCSD(T)": 9.1, "ωB97M-V in C-PCM": 10.4}}, {"celsius": 160, "barrier_by_ωB97M-V_kJ_per_mol": 23.8, "log10_of_the_rate_per_second_with_1_mol_per_L_of_etchant": {"ωB97M-V": 10.1, "PBE0-D3(BJ)": 10.1, "r²SCAN-D4": 10.2, "LC-ωPBE-D3(BJ)": 9.6, "CCSD(T)": 10.0, "ωB97M-V in C-PCM": 10.0}}], "net_reaction": {"about": "That bond's reaction with the neutral reagent, between separate molecules in the continuum with no explicit water, each at 1 mol/L but for water, which is pure. Against eight measured equilibria, ωB97M-V's net reactions are 28 kJ/mol (109%) too favourable for the four in which HF replaces a borate's OH, and 6 (47%) off on average for the rest.", "smiles": "N[Si](O)(O)O + O=P(O)(O)O >> N + O=P(O)(O)O[Si](O)(O)O", "free_energy_at_25_C_kJ_per_mol": {"ωB97M-V": -37.0, "PBE0-D3(BJ)": -35.3, "r²SCAN-D4": -38.9, "LC-ωPBE-D3(BJ)": -35.6, "CCSD(T)": -39.1, "ωB97M-V in C-PCM": -44.4}, "energy_without_thermal_terms_by_ωB97M-V_kJ_per_mol": -47.6}, "starts_in_the_search": 10765, "series": ["Si–NH₂, with NH₂ or OH on the centre, in which what changes is the number of OH groups on the centre", "Si(OH)₃ bound to N, in which what changes is the group that leaves", "M(OH)₃–NH₂, in which what changes is the element M", "Si(OH)₃–NH₂ with each etchant"], "structures_ang": {"the separate cluster": ["N -0.417 1.092 0.897", "Si 0.075 -0.104 -0.197", "O 1.586 -0.743 -0.027", "O -1.065 -1.280 -0.042", "O 0.206 0.508 -1.717", "H -0.840 0.843 1.788", "H 0.068 1.985 0.951", "H 1.810 -1.150 0.822", "H -0.874 -2.156 -0.409", "H -0.549 1.004 -2.066"], "the reactants' complex": ["O -1.370 1.509 -0.693", "Si -1.699 -0.030 -1.029", "O -3.103 -0.037 -1.840", "O -0.557 -0.904 -1.743", "N -1.995 -0.827 0.587", "O 1.635 -1.252 -0.434", "P 1.716 -0.860 1.020", "O 0.433 -0.886 1.800", "O 2.743 -1.808 1.806", "O 2.438 0.561 1.154", "O 1.138 2.417 -0.321", "H -0.441 1.836 -0.554", "H -3.466 -0.862 -2.197", "H -2.662 -0.309 1.173", "H -1.078 -0.887 1.126", "H -2.356 -1.786 0.504", "H 0.324 -1.063 -1.259", "H 1.131 3.292 0.101", "H 3.597 -1.932 1.358", "H 1.577 2.553 -1.177", "H 1.996 1.273 0.617"], "saddle 1": ["O 1.342 -1.370 0.124", "Si 1.530 0.217 -0.082", "O 1.662 0.770 -1.611", "O 0.814 1.196 0.985", "N 3.288 0.419 0.425", "O -1.022 -2.291 -0.485", "P -1.768 -1.079 -0.978", "O -2.633 -1.579 -2.234", "O -2.914 -0.648 0.054", "O -0.920 0.117 -1.310", "O -1.772 1.051 1.812", "H 0.457 -1.802 -0.096", "H 0.798 0.705 -2.064", "H -0.139 1.114 1.240", "H 3.598 1.400 0.396", "H 3.932 -0.106 -0.182", "H 3.457 0.089 1.385", "H -3.149 -0.878 -2.667", "H -2.568 -0.023 0.748", "H -2.177 1.934 1.801", "H -1.814 0.765 2.740"], "intermediate 1": ["O 1.484 -1.532 -0.048", "Si 1.208 0.095 -0.234", "O 1.596 0.849 -1.670", "O 0.779 1.004 1.083", "N 3.068 0.377 0.283", "O -1.094 -2.545 -0.386", "P -1.601 -1.196 -0.753", "O -2.258 -1.298 -2.199", "O -2.770 -0.666 0.161", "O -0.519 -0.104 -0.781", "O -1.948 1.200 1.816", "H 0.696 -2.107 -0.155", "H 0.860 0.912 -2.295", "H -0.178 1.094 1.271", "H 3.321 1.370 0.295", "H 3.721 -0.087 -0.356", "H 3.260 0.012 1.220", "H -2.691 -0.486 -2.517", "H -2.500 0.042 0.826", "H -2.372 2.063 1.679", "H -2.062 1.005 2.760"], "saddle 2": ["O 0.881 -0.214 -1.241", "Si 0.796 -0.098 0.392", "O -0.585 -0.706 1.023", "O 2.155 -0.471 1.191", "N 0.783 -3.100 0.085", "O 0.104 2.367 -1.708", "P 0.141 2.812 -0.186", "O 0.961 4.013 0.041", "O -1.335 3.037 0.275", "O 0.668 1.539 0.591", "O -2.789 0.905 0.394", "H 0.729 -1.059 -1.692", "H -0.607 -1.679 0.935", "H 2.371 -1.404 1.344", "H 0.883 -3.695 0.912", "H 1.671 -3.173 -0.420", "H 0.320 1.416 -1.863", "H -3.152 0.640 -0.466", "H -1.945 2.215 0.280", "H -2.134 0.209 0.624", "H 0.086 -3.556 -0.510"], "the products' complex": ["O -0.099 -1.536 1.696", "Si -1.299 -1.409 0.608", "O -2.241 -0.086 0.794", "O -2.284 -2.694 0.751", "N 0.578 2.405 0.803", "O 1.420 -0.122 -1.706", "P -0.076 -0.083 -1.763", "O -0.608 -0.378 -3.243", "O -0.781 1.160 -1.291", "O -0.645 -1.325 -0.912", "O 2.055 -0.047 0.955", "H 0.736 -1.029 1.517", "H -2.007 0.628 0.165", "H -1.906 -3.562 0.960", "H 1.098 3.251 0.548", "H 0.015 2.061 -0.014", "H 1.240 1.645 1.061", "H -0.130 -1.086 -3.707", "H 2.015 -0.123 -0.033", "H -0.040 2.613 1.595", "H 2.958 -0.283 1.216"]}, "run_times": ["search by a learned potential (OrbMol-v2) plus a model of solvation, 3 runs (11 to 21 atoms): 189 to 914 s each on 16 vCPUs (AMD EPYC).", "convergence of saddles, with the descents to their ends, by B3LYP-D4 in C-PCM water, in PySCF, 2 runs (21 atoms): 386 to 888 s each on 8 vCPUs (Intel Xeon).", "relaxation of the lowest candidates by B3LYP-D4 in C-PCM water, in PySCF, 4 runs (14 to 21 atoms): 173 to 329 s each on 8 vCPUs (AMD EPYC, Intel Xeon).", "vibrations by B3LYP-D4 in C-PCM water, in PySCF, 6 runs (14 to 21 atoms): 196 to 548 s each on 16 vCPUs (AMD EPYC, Intel Xeon).", "search by a learned potential (OrbMol-v2) plus a model of solvation, 3 runs (4 to 10 atoms): 14 to 237 s each on 4 vCPUs (AMD EPYC).", "relaxation of the lowest candidates by B3LYP-D4 in C-PCM water, in PySCF, 4 runs (4 to 11 atoms): 19 to 184 s each on 4 vCPUs (AMD EPYC, Intel Xeon).", "vibrations by B3LYP-D4 in C-PCM water, in PySCF, 4 runs (4 to 11 atoms): 12 to 162 s each on 4 vCPUs (AMD EPYC).", "def2-TZVPD single points in PySCF, in four functionals in SMD water, and in ωB97M-V also in C-PCM and a vacuum, 10 runs (4 to 21 atoms): 14 to 1,499 s each on 4 vCPUs (AMD EPYC)."]}